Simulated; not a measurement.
{"formula": "CaGa2As2", "space_group": "P6_3/mmc", "property": "band gap under pressure", "method": {"name": "r²SCAN, from cells of slightly less and more volume with the shape and atoms relaxed, at 0 K", "program": "dft", "known_error": "In our tests of r²SCAN on nine mostly stiff crystals without moments, the gap's dE/d ln V was on average 1.0 eV from the measured one and its dE/dP 7 meV per GPa, though a soft crystal's error per GPa can be many times that."}, "caution": "The crystal's structure or ground state is in some doubt; see the notes after the results.", "structure": {"cell": {"a": 3.975, "c": 16.729}, "sites": [["Ca", "2a", 0, 0, 0], ["Ga", "4f", "1/3", "2/3", 0.1769], ["As", "4f", "1/3", "2/3", 0.6153]], "relaxed_in": "r²SCAN", "starting_structure": "a guess, made by putting other elements into another crystal's structure, and relaxing or resizing it with learned potentials"}, "values": {"gap_slope_with_pressure_meV_per_GPa": 17.6, "gap_slope_with_log_volume_eV": -1.09, "least_direct_gap_slope_with_log_volume_eV": -5.03, "hydrostatic_bulk_modulus_GPa": 62.1}, "ground_state": {"method": "r²SCAN", "program": "dft", "energy_above_hull_meV_per_atom": 0, "band_gap_eV": 0.27, "magnetic_order": "none"}, "notes_on_the_results": {"notes": ["With 1% less and more volume (steps of 0.01 in ln V), and the shape and atoms relaxed, the pressure changes by +0.63 and −0.61 GPa, which is a bulk modulus of 62.1 GPa. Each 1% of volume changes a by 0.32% and c by 0.36%.", "The r²SCAN gap changes by +11 meV when squeezed and by −11 meV when stretched, so dE/d ln V is −1.09 eV and dE/dP is 17.6 meV per GPa.", "The least direct gap changes by +51 meV when squeezed and by −50 meV when stretched, so its dE/d ln V is −5.03 eV and its dE/dP is 80.9 meV per GPa.", "The remaining notes are on the crystal's structure and ground state.", "In r²SCAN, a gap as narrow as this crystal's is often half the real one, or less."]}, "run_times": {"this_property": ["r²SCAN relaxation in a fixed cell, 5 runs (10 atoms, 300 k-points): from 6 s (1 step) to 14 s (4 steps) on 16 vCPUs (AMD EPYC), summing to 46 s.", "r²SCAN single point with band energies, 3 runs (10 atoms, 128 k-points, bands at 78 k-points): 21 to 22 s each on 4 vCPUs (AMD EPYC), summing to 65 s.", "Together these used 17 vCPU-minutes."]}}